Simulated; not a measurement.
{"formula": "MgCr6P4", "space_group": "P-6m2", "property": "magnetic ground state among collinear orders", "method": {"name": "r²SCAN", "program": "dft", "known_error": "On metals of V to Ni other than oxides and halides in our tests, it told rightly whether a magnet has a net moment or is an antiferromagnet in 82 of 96, made strong magnets' net moments 14% too large on average, and gave moments to 13 of 22 that have no magnetic order."}, "notes": ["The moments are spins alone, and a site's is that within a sphere whose radius is about 0.4 of its atom's shortest bond.", "A label such as Cr1 counts that element's sites, in the structure's order.", "r²SCAN puts the magnetic metals Cr, Fe and Co too low in energy beside many of their compounds, so one that has been made can seem unstable, most of all where that element is among its competing phases.", "r²SCAN can give a metal moments that are too large, or that the real one lacks, and can choose the wrong order.", "r²SCAN's large moments on Cr made several metals' volumes over 5% too large in our tests."], "caution": "Some of these results are doubtful; see the notes after them.", "structure": {"cell": {"a": 7.097, "c": 3.498}, "sites": [["Mg", "1a", 0, 0, 0], ["Cr", "3j", 0.5397, 0.4603, 0], ["Cr", "3k", 0.2052, 0.7948, 0.5], ["P", "1c", "1/3", "2/3", 0], ["P", "3k", 0.8244, 0.1756, 0.5]], "relaxed_in": "r²SCAN", "starting_structure": "a calculated one from the Open Quantum Materials Database"}, "values": {"magnetic_order": "antiferromagnetic", "kind_of_order_is_decided_in_this_method": true, "net_moment_μB_per_formula_unit": 0.0, "site_moments_μB": {"Cr1": [2.79, -2.79, 2.66, -2.66], "Cr2": [2.29, -2.29, 2.16, -2.16], "P1": [0.06, -0.06], "P2": [0.08, -0.08, 0.0]}, "list_of_orders": [{"order": "the ground state's order (spins opposed in 2/3 of the Cr1–Cr1 pairs at 2.70 Å, none of the Cr2–Cr2 pairs at 2.73 Å and all of the Cr1–Cr2 pairs at 2.82 Å)", "energy_meV_per_magnetic_atom": -162}, {"order": "spins opposed in 2/3 of the Cr1–Cr1 pairs at 2.70 Å, 2/3 of the Cr2–Cr2 pairs at 2.73 Å and 2/3 of the Cr1–Cr2 pairs at 2.82 Å", "energy_meV_per_magnetic_atom": -116}, {"order": "spins opposed in none of the Cr1–Cr1 pairs at 2.70 Å, none of the Cr2–Cr2 pairs at 2.73 Å and all of the Cr1–Cr2 pairs at 2.82 Å", "energy_meV_per_magnetic_atom": -101}, {"order": "parallel spins (1.6 to 2.1 μB on Cr)", "energy_meV_per_magnetic_atom": 0}]}, "ground_state": {"method": "r²SCAN", "program": "dft", "energy_above_hull_meV_per_atom": 14}, "notes_on_the_results": {"notes": ["By their coarse meshes of k-points, the list's energies can be several meV off.", "Spins are opposed in 2/3 of the Cr1–Cr1 pairs at 2.70 Å and in none of the Cr2–Cr2 pairs at 2.73 Å.", "This is the lowest state found from 36 collinear starts. The list's distances and energies, per Cr, are from rougher runs with fewer k-points, on one structure close to the final one. With the two compared states relaxed and with the full k-points, this state lies 127 meV per Cr below parallel spins. The list leaves out further states, from −80 up.", "By our own fit to the orders' energies, the couplings compete. So a non-collinear order, which this search leaves out, is likely to be lower.", "In its magnetic order, a distortion strains the crystal by up to 0.5% and shifts atoms by up to 0.08 Å, which is averaged out in the structure that is given."]}}